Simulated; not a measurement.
{"material": "HfO2 with Ce on 12.5% of the cation sites, as a (111) film at -2% biaxial strain", "wanted": "its permittivity, stiffness and piezoelectric constants", "series": ["HfO2 with n Ce on cation sites, in a cell of 32 formula units, as a (111) film at -2% strain: the number n changes", "Fluorite oxides with 4 Ce on cation sites, in a cell of 32 formula units, as a (111) film at -2% strain: the host changes", "HfO2 with 4 X on cation sites, in a cell of 32 formula units, as a (111) film at -2% strain: the element X changes", "HfO2 with 4 Ce on cation sites, in a cell of 32 formula units, as a (111) film: the strain changes"], "method": "Plane-wave PAW DFT in our DFT code, at 0 K, in a neutral periodic cell of 32 formula units, Hf28Ce4O64, with a smooth cutoff centred at 570 eV (510 in HSE06). Structures were searched with the learned potential PET-MAD, and relaxed on the forces of r²SCAN+rVV10. The cations are in one fixed quasi-random arrangement. The search for the tetragonal phase leans against forms in which Hf and Zr lose their eighth bond, so such a form can lie lower. The film is a bulk cell with no surfaces, whose plane is held at this strain from the same composition's stress-free polar phase (positive is tensile). It can stretch and shear out of that plane. The other phases are clamped to that plane, each in the lowest of the orientations that fit it best. One that wasn't found may last in an orientation that fits less well. Values in r²SCAN, PBEsol and LDA are each relaxed again in that functional, on its own lattice. Gaps are between the last filled and the first empty level on four k-points that include Γ, after a search for lower electronic states, and HSE06's are on the r²SCAN+rVV10 structures. Optical permittivities and Born charges are by perturbation theory, on k-points that our DFT code refines. The ions' harmonic response, the stiffness and the Berry phases are by finite differences on the k-point (¼, ¼, ¼).", "definitions": "Permittivities are relative and at fixed strain, stiffnesses are at fixed field, and piezoelectric constants are the proper ones. All are those of one domain, with no part from moving walls, hopping defects or a change of phase. Axes 1, 2 and 3 are x, y and z, which lie along or near each cell's a, b and c. In the polar phase a is the long axis, and c points along the polarisation as counted from the fluorite structure. The tetragonal phase has a cell like the fluorite's, and its fourfold axis is that of its largest shift, which is usually a. d33f is along the normal of the film, with the plane across it clamped. A mean is a third of the trace. Stiffnesses are the slopes of the stress in the strained state, and C13 is that of σ3. The effective polar frequency is that at which one vibration with all the Born charges' strength would give the ions' part of the permittivity. The shifts are means along axis 3, for a field or a strain along it, and linearity is tested only there. Coordinations are Hoppe's effective ones.", "known_errors": ["Mean errors of r²SCAN+rVV10 against measurements at room temperature, with marks that were set beforehand: monoclinic and polar fluorites' static permittivity, 17% on 4 values (mark 25%); bulk yttria-stabilised zirconia's static permittivity, 21% on 4 values (mark 20%) and 44% on 1 change with doping, which misses; doped tetragonal and cubic films' static permittivity, 41% on 6 values (mark 25%), which misses; yttria-stabilised zirconia's optical permittivity, 9% on 1 value (mark 10%).", "For HfO2 and its alloys alone, the sizes were off by these amounts: static permittivity −31 to +145% (8 values).", "For ZrO2 and its alloys alone, the sizes were off by these amounts: static permittivity −11 to +27% (6 values); optical permittivity +9% (1 value).", "Laboratories differ by up to about half on these permittivities. Stiffnesses, piezoelectric constants, strained films and uncompensated vacancies weren't checked against measurements.", "Against denser k-meshes, in one or two doped cells, the semilocal permittivities, stiffnesses and e33 moved by 0.2% at most, and the shears' e by under 2%, but the one k-point splits tetragonal HfO2's two equal principal values by up to 6%.", "In 16 polar cells VASP, along our DFT code's patterns of shifts, differed on average by 2.9% in the ions' part of ε33, 3.7% in e33 and 0.6% in C33.", "In 3 doped hafnias, the standard deviation between two or three quasi-random arrangements was 0 to 2% in the monoclinic phase's mean static permittivity, 1 to 5% in the polar one's, 18 to 39% in the tetragonal one's and 7 to 43% in e33.", "In 5 doped zirconias, the standard deviation between two or three quasi-random arrangements was 0 to 1% in the monoclinic phase's mean static permittivity, 1 to 10% in the polar one's, 2 to 7% in the tetragonal one's and 3 to 32% in e33."], "doubts": ["Some of these results are doubtful; see the notes after them."], "phases": {"polar orthorhombic (Pca2₁)": {"mean_static_permittivity": {"r²SCAN+rVV10": 22.7, "r²SCAN": 23.4, "PBEsol": 24.3, "LDA": 23.2}, "static_permittivity_normal_to_the_film": {"r²SCAN+rVV10": 24.1, "r²SCAN": 25.0, "PBEsol": 25.7, "LDA": 24.3}, "static_permittivity_11_22_33": {"r²SCAN+rVV10": [19.9, 23.7, 24.6], "r²SCAN": [20.4, 24.5, 25.2], "PBEsol": [21.2, 25.6, 26.0], "LDA": [20.3, 24.5, 24.9]}, "mean_optical_permittivity": {"r²SCAN+rVV10": 5.03, "r²SCAN": 5.01, "PBEsol": 5.51, "LDA": 5.53}, "e33_C_per_m2": {"r²SCAN+rVV10": -1.89, "r²SCAN": -1.66, "PBEsol": -1.77, "LDA": -1.98}, "e31_C_per_m2": {"r²SCAN+rVV10": -1.15, "r²SCAN": -1.36, "PBEsol": -1.07, "LDA": -0.84}, "e32_C_per_m2": {"r²SCAN+rVV10": -1.44, "r²SCAN": -1.41, "PBEsol": -1.36, "LDA": -1.33}, "e15_C_per_m2": {"r²SCAN+rVV10": -0.07, "r²SCAN": -0.12, "PBEsol": -0.05, "LDA": 0.03}, "e24_C_per_m2": {"r²SCAN+rVV10": 0.73, "r²SCAN": 0.72, "PBEsol": 0.78, "LDA": 0.82}, "d33f_pm_per_V": {"r²SCAN+rVV10": -3.36, "r²SCAN": -3.96, "PBEsol": -3.36, "LDA": -2.69}, "C11_C22_C33_GPa": {"r²SCAN+rVV10": [415, 412, 398], "r²SCAN": [396, 411, 405], "PBEsol": [396, 397, 387], "LDA": [429, 416, 400]}, "C23_C13_C12_GPa": {"r²SCAN+rVV10": [150, 145, 176], "r²SCAN": [149, 137, 166], "PBEsol": [148, 144, 170], "LDA": [158, 161, 189]}, "C44_C55_C66_GPa": {"r²SCAN+rVV10": [93, 94, 132], "r²SCAN": [90, 87, 127], "PBEsol": [85, 86, 123], "LDA": [90, 94, 132]}, "gap_eV": {"r²SCAN+rVV10": 2.39, "r²SCAN": 2.34, "PBEsol": 2.1, "LDA": 2.16, "HSE06": 4.0}, "lattice_constants_A": {"r²SCAN+rVV10": [5.221, 5.042, 5.084], "r²SCAN": [5.237, 5.054, 5.1], "PBEsol": [5.215, 5.042, 5.083], "LDA": [5.167, 5.003, 5.042]}, "what_explains_them_in_r²SCAN+rVV10": {"angles_deg": [88.3, 88.5, 88.6], "volume_per_cation_site_A3": 33.42, "density_g_per_cm3": 10.219, "by_element": {"Ce": {"coordination": 6.8, "bond_A": 2.256, "bader_charge_e": 2.41, "mean_born_charge_e": 5.53, "shift_against_O_pm_per_MV_per_cm": 1.07, "shift_against_O_pm_per_percent_of_strain": -1.92}, "Hf": {"coordination": 6.8, "bond_A": 2.122, "bader_charge_e": 2.73, "mean_born_charge_e": 5.27, "shift_against_O_pm_per_MV_per_cm": 0.76, "shift_against_O_pm_per_percent_of_strain": -1.2}, "O": {"coordination": 3.4, "bond_A": 2.133, "bader_charge_e": -1.34, "mean_born_charge_e": -2.65}}, "mean_stress_in_the_plane_GPa": -7.8, "anions'_mean_polar_shift_A": 0.274, "effective_polar_frequency_per_cm": 303, "ions'_part_of_the_permittivity_33": {"linear": 19.6, "between fields of ±1 MV/cm": 19.7}, "with_the_ions_clamped": {"e33_C_per_m2": 0.63, "C33_GPa": 460}, "ions'_part_of_e33_C_per_m2": {"linear": -2.52, "between strains of ±0.5%": -2.52}}}, "tetragonal (P4₂/nmc)": {"orientation": "It has its fourfold axis at about 55° to the film's normal.", "mean_static_permittivity": {"r²SCAN+rVV10": 26.5, "r²SCAN": 26.1, "PBEsol": 26.4, "LDA": 35.5}, "static_permittivity_normal_to_the_film": {"r²SCAN+rVV10": 23.6, "r²SCAN": 21.8, "PBEsol": 22.8, "LDA": 36.1}, "static_permittivity's_principal_values": {"r²SCAN+rVV10": [18.0, 27.0, 34.4], "r²SCAN": [18.0, 25.2, 35.1], "PBEsol": [19.0, 26.1, 34.0], "LDA": [20.5, 41.3, 44.7]}, "mean_optical_permittivity": {"r²SCAN+rVV10": 4.96, "r²SCAN": 4.92, "PBEsol": 5.4, "LDA": 5.51}, "gap_eV": {"r²SCAN+rVV10": 2.43, "r²SCAN": 2.37, "PBEsol": 2.13, "LDA": 2.27, "HSE06": 3.98}, "lattice_constants_A": {"r²SCAN+rVV10": [5.26, 5.128, 5.136], "r²SCAN": [5.295, 5.147, 5.155], "PBEsol": [5.26, 5.133, 5.141], "LDA": [5.166, 5.063, 5.074]}, "share_of_Hf_and_Zr_with_eight_bonds_of_those_that_vacancies_allow": {"r²SCAN+rVV10": 0.18, "r²SCAN": 0.07, "PBEsol": 0.07, "LDA": 0.54}, "what_explains_them_in_r²SCAN+rVV10": {"angles_deg": [86.8, 87.5, 87.3], "volume_per_cation_site_A3": 34.51, "density_g_per_cm3": 9.897, "by_element": {"Ce": {"coordination": 7.0, "bond_A": 2.281, "bader_charge_e": 2.41, "mean_born_charge_e": 5.39, "shift_against_O_pm_per_MV_per_cm": 0.97}, "Hf": {"coordination": 6.3, "bond_A": 2.126, "bader_charge_e": 2.73, "mean_born_charge_e": 5.2, "shift_against_O_pm_per_MV_per_cm": 1.01}, "O": {"coordination": 3.2, "bond_A": 2.141, "bader_charge_e": -1.34, "mean_born_charge_e": -2.61}}, "mean_stress_in_the_plane_GPa": 0.9, "anions'_mean_tetragonal_shift_along_a_b_c_A": [0.31, 0.0, 0.02], "effective_polar_frequency_per_cm": 266, "ions'_part_of_the_permittivity_33": {"linear": 23.9, "between fields of ±1 MV/cm": 24.0}}}, "monoclinic (P2₁/c)": {"not_found": "It distorted past our own limits for counting it as that phase. It ended 0.27 Å rms from the pure monoclinic phase, with 2 atoms over 0.7 Å from its sites, and 46% of the way to the tetragonal phase."}}, "changes": {"from": "HfO2 with Ce on 12.5% of the cation sites, as a (111) film at 0% biaxial strain", "the polar phase's static permittivity normal to the film": {"r²SCAN+rVV10": 0.6, "r²SCAN": 0.6, "PBEsol": 0.6, "LDA": 0.6, "methods_agree_on_the_sign": "yes"}, "the polar phase's e33, in C/m²": {"r²SCAN+rVV10": -0.38, "r²SCAN": -0.3, "PBEsol": -0.37, "LDA": -0.46, "methods_agree_on_the_sign": "yes"}, "the polar phase's d33 with its plane clamped, in pm/V": {"r²SCAN+rVV10": -1.19, "r²SCAN": -1.41, "PBEsol": -1.33, "LDA": -1.12, "methods_agree_on_the_sign": "yes"}, "the tetragonal phase's static permittivity normal to the film, with its fourfold axis at about 55° to the film's normal": {"r²SCAN+rVV10": -2.7, "r²SCAN": -5.8, "PBEsol": -5.7, "LDA": 9.6, "methods_agree_on_the_sign": "no", "note": "In at least one method the other case's tetragonal cell is far from its pure phase."}}, "r²SCAN+rVV10_structure_of_the_polar_phase": {"cell_A": [[10.44, 0.14, 0.16], [0.106, 10.082, 0.16], [0.106, 0.14, 10.166]], "fractional_positions": {"Ce": "0.9906 0.0022 0.9939; 0.7578 0.4986 0.7438; 0.4916 0.5005 0.4920; 0.5102 0.2464 0.2447", "Hf": "0.9860 0.9924 0.5009; 0.0170 0.7560 0.7507; 0.0168 0.7559 0.2507; 0.9843 0.4917 0.0021; 0.9879 0.4915 0.4955; 0.0172 0.2618 0.7486; 0.0175 0.2583 0.2556; 0.7642 0.9897 0.7477; 0.7692 0.9854 0.2523; 0.7348 0.7635 0.0067; 0.7351 0.7636 0.5018; 0.7679 0.4881 0.2492; 0.7331 0.2611 0.9947; 0.7354 0.2521 0.4977; 0.4805 0.9906 0.9998; 0.4838 0.9871 0.5056; 0.5170 0.7630 0.7604; 0.5161 0.7612 0.2501; 0.4857 0.4980 0.9998; 0.5134 0.2540 0.7503; 0.2649 0.9889 0.7495; 0.2639 0.9844 0.2534; 0.2328 0.7551 0.9986; 0.2294 0.7584 0.5029; 0.2665 0.4877 0.7507; 0.2609 0.4919 0.2470; 0.2346 0.2635 0.0019; 0.2337 0.2576 0.5016", "O": "0.8659 0.8530 0.8728; 0.8825 0.8504 0.6245; 0.8714 0.8512 0.3765; 0.8780 0.8480 0.1294; 0.9365 0.5908 0.8240; 0.8237 0.5912 0.5530; 0.9332 0.5850 0.3116; 0.8159 0.5898 0.0698; 0.8755 0.3472 0.8782; 0.8869 0.3512 0.6190; 0.8702 0.3517 0.3753; 0.8838 0.3544 0.1268; 0.9289 0.0891 0.7990; 0.8149 0.0815 0.5634; 0.9365 0.0849 0.3172; 0.8116 0.0944 0.0763; 0.6175 0.9002 0.8785; 0.6315 0.8949 0.6291; 0.6187 0.8894 0.3788; 0.6310 0.8981 0.1297; 0.6795 0.6684 0.8381; 0.5849 0.6566 0.5977; 0.6734 0.6509 0.3332; 0.5657 0.6638 0.0728; 0.6081 0.3872 0.8758; 0.6326 0.3772 0.6226; 0.6289 0.3874 0.3695; 0.6362 0.3982 0.1181; 0.6858 0.1611 0.8133; 0.5627 0.1541 0.5667; 0.6875 0.1490 0.3265; 0.5673 0.1578 0.0511; 0.3678 0.8560 0.8792; 0.3829 0.8504 0.6293; 0.3677 0.8428 0.3789; 0.3823 0.8545 0.1262; 0.4338 0.5894 0.8200; 0.3157 0.5937 0.5761; 0.4273 0.5890 0.2989; 0.3147 0.5896 0.0658; 0.3670 0.3532 0.8734; 0.3765 0.3456 0.6269; 0.3585 0.3586 0.3741; 0.3773 0.3612 0.1172; 0.4280 0.0861 0.8179; 0.3146 0.0855 0.5713; 0.4307 0.0687 0.3248; 0.3198 0.0954 0.0796; 0.1224 0.8850 0.8679; 0.1320 0.8947 0.6242; 0.1169 0.8917 0.3752; 0.1393 0.8864 0.1286; 0.1842 0.6560 0.8214; 0.0653 0.6572 0.5729; 0.1789 0.6549 0.3282; 0.0653 0.6591 0.0710; 0.1188 0.3933 0.8745; 0.1335 0.3944 0.6250; 0.1166 0.3906 0.3739; 0.1318 0.3985 0.1253; 0.1744 0.1499 0.8332; 0.0664 0.1591 0.5694; 0.1864 0.1567 0.3237; 0.0715 0.1698 0.0802"}}, "notes_on_the_results": {"doubts": ["In every method the tetragonal cell has distorted with the cell's own period, and only 7 to 54% of the Hf and Zr that could have eight bonds keep them. That can halve its permittivity."]}, "run_times": ["one phase's search with PET-MAD, and its r²SCAN+rVV10 relaxations in our DFT code, 3 runs (96 atoms): 243 to 681 s each on 4 vCPUs (AMD EPYC).", "one phase's search with PET-MAD, and its r²SCAN+rVV10 relaxations in our DFT code, 3 runs (96 atoms): 189 to 419 s each on 8 vCPUs (AMD EPYC).", "one phase's r²SCAN+rVV10 relaxations in our DFT code as a clamped film, with starts and steps from PET-MAD, 3 runs (96 atoms): 365 to 814 s each on 8 vCPUs (Intel Xeon).", "r²SCAN+rVV10 relaxations and responses to fields and strains, for 2 phases, in our DFT code (96 atoms): 3,929 s on 16 vCPUs (AMD EPYC).", "the phases relaxed again in r²SCAN, in our DFT code, with steps from PET-MAD (96 atoms): 574 s on 8 vCPUs (Intel Xeon).", "r²SCAN relaxations and responses to fields and strains, for 2 phases, in our DFT code (96 atoms): 5,464 s on 16 vCPUs (Intel Xeon).", "the phases relaxed again in PBEsol, in our DFT code, with steps from PET-MAD (96 atoms): 137 s on 8 vCPUs (AMD EPYC).", "PBEsol relaxations and responses to fields and strains, for 2 phases, in our DFT code (96 atoms): 1,815 s on 16 vCPUs (AMD EPYC).", "the phases relaxed again in LDA, in our DFT code, with steps from PET-MAD (96 atoms): 672 s on 8 vCPUs (Intel Xeon).", "LDA relaxations and responses to fields and strains, for 2 phases, in our DFT code (96 atoms): 2,052 s on 16 vCPUs (Intel Xeon).", "HSE06 single points in our DFT code, with a search for lower electronic states (96 atoms): 31 s on one H100."]}